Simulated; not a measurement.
{"material": "amorphous As₄₀Ge₂₀Te₄₀", "nominal_atomic_percent": {"As": 40.0, "Ge": 20.0, "Te": 40.0}, "how_its_cells_were_made": "A learned potential (a NEP) cooled 6 melts of about 100 atoms (starting temperature 1200 K) at 0.7 K/ps, under 0.3 GPa, and another, PET-MAD, annealed them. VASP, in r²SCAN+rVV10 without spin, then relaxed each glass's atoms and volume at 0 K. The melts were cooled under a load, which was chosen to bring six trial glasses near their measured densities. So fast a quench leaves more disorder than a real glass has, and the composition may really crystallise or unmix.", "cell": "Number 4 of 6. One cell's values scatter about the glass's.", "atoms_in_the_cell": {"As": 40, "Ge": 20, "Te": 40}, "structure": {"method": "A learned potential's quench, last relaxed in r²SCAN+rVV10 by our DFT code.", "cubic_cell_side_angstrom": 14.429, "positions_angstrom": {"As": [[2.85, 1.31, 13.51], [13.17, 2.18, 10.88], [4.41, 0.38, 11.78], [10.49, 1.86, 7.46], [10.51, 0.05, 9.15], [0.17, 8.26, 8.4], [13.7, 6.36, 11.55], [13.18, 13.09, 3.7], [12.93, 1.04, 4.22], [1.28, 10.15, 13.73], [8.33, 13.84, 1.2], [5.7, 4.09, 0.15], [9.17, 12.3, 2.99], [1.44, 8.86, 4.25], [13.7, 6.12, 5.85], [12.3, 4.23, 5.03], [0.91, 8.05, 10.75], [11.29, 3.78, 10.6], [9.59, 8.9, 0.83], [8.68, 5.65, 1.51], [9.65, 2.99, 14.18], [7.29, 2.47, 13.51], [11.51, 12.53, 5.42], [6.85, 1.06, 7.83], [4.75, 3.88, 5.64], [9.81, 1.8, 10.82], [12.81, 6.54, 8.15], [8.68, 7.73, 2.85], [12.83, 1.03, 13.1], [5.36, 5.52, 3.83], [6.89, 4.13, 2.37], [2.31, 7.65, 2.26], [2.14, 11.0, 3.07], [10.35, 0.91, 13.04], [11.01, 4.65, 12.9], [7.47, 10.06, 0.19], [0.21, 11.17, 1.39], [13.02, 14.37, 9.22], [14.17, 10.1, 11.73], [0.64, 11.41, 6.8]], "Ge": [[9.25, 6.22, 12.16], [0.5, 6.41, 13.7], [5.07, 8.72, 8.6], [10.22, 0.31, 5.58], [2.51, 12.55, 8.14], [2.27, 3.57, 12.77], [10.81, 7.14, 3.9], [7.37, 3.06, 11.13], [4.22, 5.16, 12.31], [8.42, 11.14, 9.64], [11.35, 8.44, 7.45], [2.07, 6.81, 7.68], [0.96, 12.55, 4.69], [12.93, 12.44, 7.47], [5.13, 11.32, 11.06], [7.11, 11.1, 2.42], [4.7, 0.31, 6.81], [2.07, 0.48, 4.88], [12.64, 8.33, 12.53], [2.13, 12.38, 13.27]], "Te": [[4.32, 2.03, 1.12], [8.47, 12.18, 13.52], [1.24, 4.6, 6.64], [10.06, 5.45, 5.75], [4.67, 1.48, 4.43], [4.06, 6.22, 9.27], [3.03, 5.14, 2.68], [4.42, 12.24, 6.21], [8.04, 5.34, 10.0], [1.8, 13.99, 11.17], [3.09, 10.27, 9.75], [2.21, 1.1, 7.48], [4.75, 8.46, 1.74], [8.74, 7.92, 7.49], [10.22, 8.6, 11.62], [5.92, 13.38, 2.14], [4.73, 12.12, 13.52], [12.35, 5.41, 2.63], [4.99, 2.48, 10.12], [11.59, 1.55, 1.98], [6.51, 13.17, 9.87], [0.7, 2.27, 3.57], [11.86, 9.26, 5.02], [3.38, 8.33, 5.95], [1.2, 13.65, 0.92], [9.35, 1.85, 3.59], [11.0, 10.89, 1.76], [11.81, 10.56, 8.96], [13.07, 2.16, 7.43], [13.22, 7.92, 0.65], [6.67, 9.2, 10.84], [7.86, 13.71, 6.08], [12.91, 13.1, 11.95], [5.87, 9.53, 4.1], [8.15, 10.6, 6.99], [0.98, 3.55, 10.51], [7.2, 3.31, 6.35], [3.05, 7.26, 13.32], [0.57, 4.05, 0.29], [7.33, 6.61, 13.89]]}}, "density": {"method": "The volume that VASP's r²SCAN+rVV10 gave after the learned potential's quench.", "known_error": "It was about 4% under the measured density in 32 chalcogenide glasses and films.", "g_per_cm3": 5.28}, "thermal_conductivity": {"method": "Calculated by the harmonic theory of Allen and Feldman, in r²SCAN+rVV10 without spin, by our plane-wave PAW DFT code. That relaxed the cell's atoms again at its volume, to 0.003 eV/Å, and found its force constants by perturbation theory, at 300 eV and Γ. They were interpolated to 4×4×4 wavevectors. The long-ranged forces of the Born charges are left out in this cell, where the filled and empty levels at that k-point, which may be a defect's, lie within 0.5 eV, and the levels there are smeared by 0.05 eV. A mode's diffusivity sums its couplings to the others by the heat flux, and we gave that sum's delta function a Gaussian's standard deviation of 0.37 meV, which is four spacings of the lower half of the modes. The modes have Bose–Einstein statistics, and the structure is frozen at every temperature. Anharmonicity, the long free paths of sound waves, any electrons' heat and a film's interfaces are left out.", "known_error": "It usually reads low, and it failed its check on changes. For about 35 chalcogenide glasses and films at room temperature, it gave a median of about 0.75 of the measured value, and 0.6 to 1.15 for eight in ten. Most bulk selenides read about 0.7, as did Ge₂Sb₂Te₅, the best-measured film, while one laboratory's films and two Te-rich glasses mostly read high. It followed the changes among bulk Ge–Ga–Se glasses, but among like tellurides it did worse than assuming none. Other temperatures are unchecked, and many such glasses soften or crystallise below 600 K.", "at_300_k_w_per_m_k": 0.144, "along_x_y_and_z_at_300_k_w_per_m_k": [0.143, 0.148, 0.141], "by_temperature_w_per_m_k": {"100 K": 0.132, "150 K": 0.139, "200 K": 0.142, "250 K": 0.143, "300 K": 0.144, "400 K": 0.145, "500 K": 0.145, "600 K": 0.145}}, "run_times": ["r²SCAN+rVV10 relaxation, perturbation theory and Allen–Feldman sums in our DFT code (100 atoms): 986 s on 16 vCPUs (AMD EPYC)."]}